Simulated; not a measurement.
{"formula": "AlP", "space_group": "F-43m", "property": "sound speeds, the Debye temperature, and rough estimates of the thermal conductivity", "method": {"name": "Christoffel's equation for sound, starting from the crystal as relaxed in LDA", "program": "dft", "run_in": "LDA", "by_quantity": ["Debye temperature, longitudinal speed of sound, transverse speed of sound: LDA, from the elastic constants"], "in_general": "The elastic constants, from strained cells in the ground state's own method, give the speeds and the Debye temperature. Cahill's model gives the conductivity of a glass, and Slack's formula a rough one for the crystal, with no scattering calculated and the anharmonicity guessed from Poisson's ratio. In our test on 51 measured crystals, with r²SCAN's elastic constants, Slack's was typically off by a factor of 2.6, either way. The ground state's own program gives the stresses. Our own scripts fit the elastic constants to them, and apply the published formulas."}, "structure": {"cell": {"a": 5.434}, "sites": [["Al", "4a", 0, 0, 0], ["P", "4c", 0.25, 0.25, 0.25]], "relaxed_in": "LDA", "starting_structure": "a measured one from the Crystallography Open Database"}, "values": {"longitudinal_sound_speed_of_a_polycrystal_in_km/s": 7.98, "shear_sound_speed_of_a_polycrystal_in_km/s": 4.44, "Debye_mean_of_the_sound_speeds_in_km/s": 4.9, "highest_sound_speed_in_any_direction_in_km/s": 8.47, "lowest_sound_speed_in_any_direction_in_km/s": 3.64, "acoustic_impedance_of_a_polycrystal_in_MRayl": 19.1, "Debye_temperature_from_the_elastic_constants_in_K": 537, "least_lattice_thermal_conductivity_at_300_K_by_Cahill's_model_in_W/(m_K)": 1.04, "lattice_thermal_conductivity_at_300_K_by_Slack's_formula_in_W/(m_K)": 30.1}, "notes_on_the_results": {"notes": ["Sound, from the elastic constants by the DFT code's LDA: in a polycrystal 7.98 km/s lengthwise and 4.44 in shear, from a bulk modulus of 89.9 GPa, a shear modulus of 47.2 GPa and a density of 2.40 g/cm³. Its acoustic impedance is 19.1 MRayl.", "The three waves' speeds in km/s are 7.43, 5.06 and 5.06 along a. Over all directions they range from 3.64 to 8.47.", "Debye temperature: 537 K, from a mean speed of 4.90 km/s, which is over the single crystal's directions and weights the slowest waves most.", "Cahill's model gives 1.04 W/(m K) at 300 K for the conductivity that its lattice would have as a glass, which is roughly the least that it could have.", "Slack's formula gives 30 W/(m K) at 300 K, for 2 atoms in the primitive cell and a Grüneisen parameter of 1.64, which is only guessed from Poisson's ratio, 0.28. No scattering of phonons was calculated."]}, "run_times": {"this_calculation": ["LDA relaxation in a fixed cell for the elastic constants, 2 runs (2 atoms, 432 k-points, 3 steps): 2 to 6 s each on 4 vCPUs (Intel Xeon)."]}}